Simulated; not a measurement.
{"formula": "Y3Ga5O12", "space_group": "Ia-3d", "property": "point defect", "of": {"defect": "interstitial H"}, "method": {"name": "HSE06 supercell at one k-point, with the atoms held where r²SCAN left them after a search in PBEsol, and corrected for its size", "program": "VASP 6.6.1, with our DFT code for the band gap and the permittivities, and pydefect 0.10.1 for the correction", "known_error": "Hydrogen's levels were 0.09 eV from measured ones on average in eight semiconductors, though in wide gaps it came out deep where a shallow state is also seen."}, "notes": ["Charges from +1 to −1 were calculated, in a supercell of 80 atoms whose images lie 10.6 Å apart. There, at one mean-value k-point, away from Γ, VASP relaxed ten defect structures with PBEsol, and then, with r²SCAN, the best at each charge that the defect held. A relaxation stops, often at its first step in the second functional, once it is predicted to gain under 4 meV more in the first or 8 meV in the second, and that gain is counted. One that runs out of steps may have up to 50 meV left. The size correction (after Kumagai and Oba) uses a static permittivity of 12.5.", "Only its likeliest places were calculated, so a lower one may have been missed. Only the nearest neighbours are listed, so longer bonds may be left out.", "The remaining notes are on the crystal's structure and ground state.", "The gap in r²SCAN is typically 20 to 30% too narrow, by our tests."], "caution": "Some of these results are doubtful; see the notes after them.", "structure": {"cell": {"a": 12.282}, "sites": [["Y", "24c", 0.125, 0, 0.25], ["Ga", "16a", 0, 0, 0], ["Ga", "24d", 0.375, 0, 0.25], ["O", "96h", 0.0276, 0.0552, 0.6499]], "relaxed_in": "r²SCAN", "starting_structure": "a measured one from the Crystallography Open Database"}, "values": {"host_band_gap_eV": 5.35, "stable_charges": [1, -1], "transition_levels": [{"charges": "+1/-1", "above_valence_band_eV": 4.49, "below_conduction_band_eV": 0.86}]}, "ground_state": {"method": "r²SCAN", "program": "our DFT code", "energy_above_hull_meV_per_atom": 0, "magnetic_order": "none"}, "notes_on_the_results": {"notes": ["VASP then ran HSE06 on four of the defect's structures and on the perfect cell, with the atoms held. Those are the states that were stable in r²SCAN or might become so, and the hybrid hasn't tested any other charge. The valence-band top is the perfect cell's highest level, moved by r²SCAN's step from its k-point to the true top, and the gap of 5.3 eV is HSE06's by our DFT code.", "As the Fermi level rises through the gap, the defect's charge goes from +1 to −1. (+1/−1) lies 4.49 eV above the valence-band top and 0.86 eV below the conduction-band bottom. It takes more than one electron at once (negative U), and there the charge 0 lies 0.83 eV higher by a hydrogen-like estimate.", "Counting from the valence-band top, the study from r²SCAN's energies, in the same gap, has (+1/−1) at 4.38 eV.", "At a charge of +1, it has 1 O at 1.05 Å. At a charge of −1, it has 2 Ga at 1.72 Å.", "HSE06 often makes so wide a gap too narrow, by a few tenths of an eV or, in the widest, by over 2 eV, so levels may lie further from one edge or both than is given, and one just inside the true gap may be missed."]}, "run_times": {"this_property": ["Our DFT code, r²SCAN single point (80 atoms, 3×3×3 k-mesh): 10 s on 16 vCPUs (AMD EPYC).", "Our DFT code, HSE06 single point (80 atoms, 2×2×2 k-mesh): 2.6 min on 32 vCPUs (AMD EPYC).", "Our DFT code, r²SCAN single point with band energies (80 atoms, 3×3×3 k-mesh, bands at 4 k-points): 16 s on 16 vCPUs (AMD EPYC).", "Our DFT code, r²SCAN DFPT Γ-point phonons, permittivity and Born charges with their ground state (80 atoms, 3×3×3 k-mesh, further k-points of its own for the field's response): 7.0 min on 16 vCPUs (AMD EPYC).", "pydefect, finite-size charge corrections, 15 runs: 2 to 4 s each on 4 vCPUs, summing to 37 s.", "Its runs, timed or not, include those on the perfect crystal, and the semilocal search for the defect's structures."]}}